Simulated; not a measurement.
{"formula": "Ca2CeS4", "space_group": "Pbam", "property": "orbital make-up of the electronic states", "method": {"name": "r²SCAN, with Löwdin's projections of the states", "program": "our DFT code", "known_error": "In our tests on 61 crystals, our DFT code and VASP agreed within 0.05 eV on a centre and 1 point on a share nine times in ten, but another choice of orbitals often changes a share by 10 to 60% of itself, and typically moves a centre by 0.1 eV, or by 0.3 for an early metal's d and 0.7 for a metal's p."}, "notes": ["Our DFT code projects the states on free atoms' orbitals, made orthogonal by Löwdin's method, and our own script averages over energy, so counts and shares are approximate.", "A shell's centre is the mean energy of the middle 80% of its filled states, over all its element's atoms, and its marks are the means around their 10% and 90% points. Its count includes its share of the bonds, so a formally empty shell has one too.", "Energies are from the valence-band top, and states are counted down to −12 eV, or −17 for Ce 5d and S 3p. A shell may have gaps between its marks, so its centre is a mean and needn't be a level. Weight in a distant band can pull a mark far out, and the centre too.", "The shares of the highest filled and the lowest empty state are means over any states that are degenerate with them. Those within 0.3 eV can differ, since a flatter band nearby can outweigh that state.", "The rest of the states lies in shells that aren't named, such as most elements' outer s, or in no orbital, as between the atoms. Most metals' empty p shells aren't projected on, so their neighbours' counts and shares take in part of that weight.", "The empty d shell of Ca is projected on for the shares, and not for the counts.", "The d shells of Ca and Ce are wide enough to take in part of the neighbours' states, so their weight in the filled states can be too high.", "These states are calculated without spin–orbit coupling, which would split Ce 4f.", "The remaining notes are on the crystal's structure and ground state.", "r²SCAN leaves the 4f electron of trivalent Ce at the Fermi level, which can make an insulator a metal. A partly filled 4f shell has several states in r²SCAN, and a calculation can end in one that is up to 0.1 eV per atom above the lowest.", "The gap in r²SCAN is typically 20 to 30% too narrow, by our tests."], "caution": "The crystal's structure or ground state is in some doubt; see the notes after the results.", "values": {"filled_shells": {"Ce 5d": {"electrons_per_atom": 2.1, "centre_eV": null, "lower_mark_eV": null, "upper_mark_eV": -1.0}, "Ce 4f": {"electrons_per_atom": 1.0, "centre_eV": -0.63, "lower_mark_eV": -1.7, "upper_mark_eV": -0.1}, "S 3p": {"electrons_per_atom": 4.9, "centre_eV": -1.46, "lower_mark_eV": -2.6, "upper_mark_eV": -0.4}}, "shares_within_0.3_eV_of_the_valence_band_top_percent": {"S 3p": 78, "Ce 4f": 16, "Ca 3d": 3, "Ce 5d": 1, "the rest": 3}, "shares_within_0.3_eV_of_the_conduction_band_bottom_percent": {"Ce 4f": 97, "S 3p": 2, "Ce 5d": 1}, "shares_of_the_highest_filled_state_percent": {"S 3p": 81, "Ce 4f": 14, "Ca 3d": 2, "the rest": 1}, "shares_of_the_lowest_empty_state_percent": {"Ce 4f": 99}}, "structure": {"cell": {"a": 7.05, "b": 11.879, "c": 4.114}, "sites": [["Ca", "4g", 0.0847, 0.3159, 0], ["Ce", "2b", 0, 0, 0.5], ["S", "4g", 0.2476, 0.043, 0], ["S", "4h", 0.1371, 0.7892, 0.5]], "relaxed_in": "r²SCAN", "starting_structure": "a calculated one from the Alexandria database"}, "ground_state": {"method": "r²SCAN", "program": "our DFT code", "energy_above_hull_meV_per_atom": 66, "magnetic_order": "none"}, "notes_on_the_results": {"notes": ["Part of Ce 5d lies far down, among the s bands, which pull its lower mark down to −11.3 eV, and can pull its centre too, which comes out at −3.25 eV, so neither is given as a value.", "The remaining notes are on the crystal's structure and ground state.", "Its Ce comes out tetravalent, with no moment, which is doubtful in a compound without N, O, F or Cl: in our tests Ce was trivalent in all 30 such compounds that had a gap and a measured structure, though most of their formulas ask for that. So the real crystal, if it exists, may have moments on Ce, and then a narrower gap or none, whatever the method's usual error."]}, "run_times": {"this_property": ["Our DFT code, r²SCAN single point with density of states, 2 runs (14 atoms, 72 k-points, 560-point k-mesh for the density of states): 39 to 42 s each on 16 vCPUs (Intel Xeon).", "Of these, the runs added for the analysis of the shells (methods run: r²SCAN) used 11 vCPU-minutes.", "Of these, the runs added for the analysis of the band edges (methods run: r²SCAN) used 10 vCPU-minutes.", "A calculation may also rest on runs that weren't added for it."]}}